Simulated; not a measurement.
{"formula": "C9H13NO6S", "space_group": "P2_1", "property": "band gap", "method": {"name": "HSE06, without phonons or spin–orbit coupling, but for the values that name the coupling", "program": "dft", "known_error": "In our tests on crystals of molecules or rare-gas atoms, HSE06's gap was 2 to 4.6 eV narrower than our G₀W₀'s and 3.8 narrower than one measured band gap, though 0.3 above one edge of absorption."}, "notes": ["HSE06's band edges were sought on its k-mesh, at points where the ground state's bands lie at or near their edges, and where its own levels pointed to a narrower gap. So a place that symmetry doesn't fix is usually taken from those bands, and is only rough.", "Coordinates of k are in the reciprocal axes of the conventional cell."], "structure": {"cell": {"a": 6.366, "b": 7.543, "c": 11.476, "beta": 94.21}, "sites": [["C", "2a", 0.0593, 0, 0.4625], ["C", "2a", 0.0673, 0.0361, 0.5814], ["C", "2a", 0.0888, 0.1326, 0.1959], ["C", "2a", 0.2188, 0.9935, 0.2691], ["C", "2a", 0.2253, 0.2843, 0.1605], ["C", "2a", 0.2328, 0.0325, 0.3979], ["C", "2a", 0.2509, 0.1066, 0.636], ["C", "2a", 0.4171, 0.1001, 0.4549], ["C", "2a", 0.4265, 0.1383, 0.5733], ["H", "2a", 0.0379, 0.6843, 0.7544], ["H", "2a", 0.0673, 0.5105, 0.3685], ["H", "2a", 0.0837, 0.4458, 0.581], ["H", "2a", 0.1017, 0.9789, 0.0456], ["H", "2a", 0.1248, 0.4649, 0.8883], ["H", "2a", 0.0777, 0.6449, 0.9666], ["H", "2a", 0.141, 0.8656, 0.2531], ["H", "2a", 0.383, 0.8968, 0.954], ["H", "2a", 0.376, 0.983, 0.2374], ["H", "2a", 0.3982, 0.7591, 0.0547], ["H", "2a", 0.4088, 0.4625, 0.2202], ["H", "2a", 0.4311, 0.6938, 0.3836], ["H", "2a", 0.447, 0.6249, 0.5945], ["O", "2a", 0.0619, 0.1119, 0.8295], ["O", "2a", 0.2507, 0.3187, 0.059], ["O", "2a", 0.2778, 0.3675, 0.7812], ["O", "2a", 0.2982, 0.8249, 0.003], ["O", "2a", 0.3172, 0.3674, 0.2512], ["O", "2a", 0.4464, 0.0937, 0.8444], ["N", "2a", 0.0087, 0.5506, 0.9118], ["S", "2a", 0.2549, 0.1743, 0.7837]], "relaxed_in": "r²SCAN+rVV10", "starting_structure": "a measured one from the Crystallography Open Database"}, "values": {"band_gap_eV": 5.34, "gap_type": "indirect, but nearly direct", "valence_top_at": "near k = (0.16, 0, 0.03)", "conduction_bottom_at": "Γ", "least_direct_gap_eV": 5.36, "least_direct_gap_at": "near k = (0.16, 0, 0.03)", "band_gap_with_spin_orbit_eV": 5.34}, "ground_state": {"method": "r²SCAN+rVV10", "program": "dft", "energy_above_hull_meV_per_atom": 149, "band_gap_eV": 4.52, "magnetic_order": "none"}, "notes_on_the_results": {"notes": ["At their nearest, the two edges' k-points lie 0.16 Å⁻¹ apart.", "Spin–orbit coupling doesn't change the gap in r²SCAN on this structure, and so is taken not to change HSE06's."]}, "run_times": {"this_property": ["HSE06 single point with band energies (60 atoms, 12 k-points, bands at 7 k-points): 73 s on 16 vCPUs (Intel Xeon).", "r²SCAN single point, 2 runs (60 atoms): 12 s (16 k-points) and 41 s (72 k-points) on 16 vCPUs (Intel Xeon).", "r²SCAN single point with band energies, 2 runs (60 atoms, 16 k-points): 28 s (bands at 21 k-points) and 50 s (bands at 53 k-points) on 16 vCPUs (Intel Xeon).", "r²SCAN+SOC single point with band energies (60 atoms, 16 k-points, with a search for the band edges over many further k-points): 3.8 min on 16 vCPUs (Intel Xeon).", "Together these used 1.9 vCPU-hours.", "Of these, the runs added for a study of the band edges with spin–orbit coupling (methods run: r²SCAN, r²SCAN+SOC) used 96 vCPU-minutes.", "A calculation may also rest on runs that weren't added for it."]}}